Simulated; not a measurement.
{"formula": "YFeSi", "space_group": "Pnma", "property": "electric field gradients and quadrupole couplings", "method": {"name": "r²SCAN", "program": "dft", "known_error": "In our tests on 74 crystals, none a known magnet or with a U, 83 quadrupole couplings lay typically 10% from the measured ones, but small ones can be far off, and in four salts with nearly degenerate d orbitals Fe's Mössbauer splittings were mostly 1.6 to 3 times too large."}, "notes": ["The gradients are for atoms at rest. Vzz is the tensor's principal value of largest size.", "The gradients are those of the magnetic state, whose order, uneven filling of the orbitals or slight distortion can give a site a gradient or an asymmetry that the structure's symmetry forbids. Where it makes a site's atoms differ, the largest is given.", "The remaining notes are on the crystal's structure and ground state.", "r²SCAN puts the magnetic metals Cr, Fe and Co too low in energy beside many of their compounds, so one that has been made can seem unstable, most of all where that element is among its competing phases.", "r²SCAN can give a metal moments that are too large, or that the real one lacks, and can choose the wrong order."], "caution": "Some of these results are doubtful; see the notes after them.", "values": {"sites": {"Y": {"Vzz_1e21_V_per_m2": 1.42, "asymmetry": 0.65}, "Fe": {"Vzz_1e21_V_per_m2": -3.41, "asymmetry": 0.62, "Vzz_axis": "at 57° to its shortest bond (to Si)"}, "Si": {"Vzz_1e21_V_per_m2": 1.59, "asymmetry": 0.01}}}, "structure": {"cell": {"a": 6.887, "b": 4.059, "c": 7.73}, "sites": [["Y", "4c", -0.01, 0.25, 0.186], ["Fe", "4c", 0.3508, 0.25, 0.9366], ["Si", "4c", 0.2069, 0.25, 0.6059]], "relaxed_in": "r²SCAN", "starting_structure": "a calculated one from the Open Quantum Materials Database"}, "ground_state": {"method": "r²SCAN", "program": "dft", "energy_above_hull_meV_per_atom": 79, "magnetic_order": "antiferromagnetic"}, "notes_on_the_results": {"notes": ["By Löwdin's projections, Fe's d orbitals hold 6.69 electrons, and dxy + dx²−y² − (dxz + dyz)/2 − dz² is −0.12, with z along the axis of Vzz. These counts move charge from anions to cations, so they compare only between sites with like neighbours, and to about 0.03 electron. A positive imbalance makes Vzz more positive, but uneven p orbitals, which aren't counted, often outweigh it.", "At Y and Si, a coarser mesh of k-points may change the gradient by up to a quarter, or by 0.04 × 10²¹ V/m² where it is small.", "The remaining notes are on the crystal's structure and ground state.", "Another structure of this formula, one built by analogy with a form of TbFeSi, in space group P4/nmm, lies 24 meV per atom below the crystal."]}, "run_times": {"this_property": ["r²SCAN single point with electric field gradients, 2 runs (12 atoms, spin-polarised): 71 s (384 k-points) and 2.7 min (896 k-points) on 16 vCPUs (Intel Xeon).", "r²SCAN single point (12 atoms, 384 k-points, spin-polarised): 2.2 min on 16 vCPUs (Intel Xeon).", "Together these used 97 vCPU-minutes."]}}